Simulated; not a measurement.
{"formula": "Gd3O4Cl", "space_group": "Cmcm", "property": "Mössbauer parameters", "of": {"nucleus": "155Gd"}, "method": {"name": "r²SCAN", "program": "dft", "known_error": "In our tests its isomer shifts missed 17 measured ones by 0.02 mm/s on average, of a range of 0.7."}, "notes": ["The parameters are for atoms at rest. Velocities are for the γ ray of 86.5 keV. The coupling is eQVzz, for the ground level's tabulated quadrupole moment Q of +1270 mb (Stone, IAEA, INDC(NDS)-0833, 2021). A site's number counts its element's sites in the structure's order.", "The isomer shift is against a source in SmPd₃, from the density at the nucleus by a straight line that is fitted to the measured shifts of 17 sites. Thirteen of those sites are in closely related silicides, and none is in an oxide. In our tests on three metals, Vzz was 0.4 to 1.6 times the measured one.", "Spin–orbit coupling is left out, which can move the gradients at and beside Gd. In our tests it moved some heavy elements' by next to nothing, and Bi's in Bi₂Se₃ by over half.", "The gradients are those of the magnetic state, whose order, uneven filling of the orbitals or slight distortion can give a site a gradient or an asymmetry that the structure's symmetry forbids.", "The remaining notes are on the crystal's structure and ground state.", "The gap in r²SCAN is typically 20 to 30% too narrow, by our tests.", "r²SCAN can choose the wrong magnetic order, or give one to a crystal that really has none."], "structure": {"cell": {"a": 4.065, "b": 11.839, "c": 11.799}, "sites": [["Gd", "4c", 0, 0.3746, 0.25], ["Gd", "8f", 0, 0.3235, 0.6006], ["O", "4c", 0, 0.5591, 0.25], ["O", "4c", 0, 0.7977, 0.25], ["O", "8f", 0, 0.2658, 0.0889], ["Cl", "4a", 0, 0, 0]], "relaxed_in": "r²SCAN", "starting_structure": "a calculated one, made by putting other elements into a structure from the Materials Project or the Crystallography Open Database and relaxing it with the learned potential PET-OMat"}, "values": {"sites": {"Gd1": {"isomer_shift_mm_per_s": 0.47, "quadrupole_coupling_mm_per_s": 9.09, "Vzz_1e21_V_per_m2": 20.6, "asymmetry": 0.64, "Vzz_axis": "along c"}, "Gd2": {"isomer_shift_mm_per_s": 0.52, "quadrupole_coupling_mm_per_s": -11.1, "Vzz_1e21_V_per_m2": -25.2, "asymmetry": 0.68, "Vzz_axis": "towards a neighbouring O"}}, "mean_isomer_shift_mm_per_s": 0.5}, "ground_state": {"method": "r²SCAN", "program": "dft", "energy_above_hull_meV_per_atom": 8, "magnetic_order": "antiferromagnetic"}, "notes_on_the_results": {"notes": ["No hyperfine field is given, since in our tests at Eu and Gd its contact part was 3 to 8 times the whole measured field."]}, "run_times": {"this_property": ["r²SCAN single point with electric field gradients (16 atoms, 180 k-points, spin-polarised): 84 s on 16 vCPUs (Intel Xeon)."]}}